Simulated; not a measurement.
{"film": "hydrogenated amorphous silicon carbonitride (SiCN:H) with 39% H", "gas": "CH₃OH", "bond": "Si–N", "reaction": "Si–N + CH₃OH → Si–OCH₃ + H–N", "method": "Plane-wave PAW DFT in VASP 6.6.1, at Γ, in fixed periodic cells with one molecule and no spin. The learned potential PET-MAD, with D3(BJ), proposed paths from each bond's roomiest sides, chose the bonds that DFT repeats, and chose the optimiser's steps. r²SCAN+rVV10 converged every minimum and saddle on its own forces at 400 eV, and relaxed down both sides of each saddle. Vibrations, and the energies that an outcome or a doubt quotes, are also at those settings. The other energies are single points at those structures, at 600 eV and with harder PAW datasets for most non-metals, in r²SCAN+rVV10, r²SCAN, rev-vdW-DF2 and PBE0-D3(BJ), of which the last three may prefer other structures. The top and the products were also tried as a triplet and with opposed spins, in r²SCAN+rVV10.", "cells": "The film is modelled by 5 periodic cells, with no surface, which were chosen from 12 for a low energy and a wide gap. Each was built from chosen groups, with no dangling bond, by Wooten, Winer and Weaire's bond switching on our own rough springs, at a chosen 1.9 g/cm³, so its chemistry is assumed, and a deposited film has more defects. The learned potential PET-MAD-S 1.6 then relaxed each, with or without a brief anneal, and kept whichever of 50 or more local disturbances lowered it, and r²SCAN+rVV10 relaxed it to zero stress. This record uses 3 of them, with their atoms relaxed again in VASP.", "atoms_in_a_cell": {"Si": 36, "N": 22, "C": 28, "H": 54}, "check_against_measurements": "These reactions missed our check against the literature, which is thin, and covers only H₂O and H₂ at Si–O, Ge–O, Si–Si and Si–N. With zero-point energies, r²SCAN+rVV10's lowest energies of reaction were 0.5 to 1.6 eV under four measured enthalpies, in silica, a sodium silicate and amorphous silicon, with one sign right. That mean error of 1.1 eV, or 530% of their size, misses both our first mark of 35% and the looser 0.3 eV that replaced it. Looking afterwards, we found each measured value between our lowest and typical ones, so these quickly made cells' most strained bonds are probably weaker than those that such measurements see. Only two of three measured orders were right, as H₂ came out harder to free from silicon than from its nitride. Two barriers met their mark of 25% on average, which says little: H₂'s release from silicon was 36% too high, and SiO₂'s typical barrier for H₂O matched a value that a model only extrapolates from the growth of cracks.", "known_errors": "In 14 such reactions of small molecules, all four functionals put the top too low against CCSD(T), by 0.16 to 0.23 eV on average (12 to 18%). So their agreement doesn't bound the error, and a rate may be 10³ to 10⁴ times too high at 25 °C, though tunnelling would raise the true one. Their energies of reaction were 0.03 to 0.05 eV off (4 to 8%). At 26 bonds in films, none of them a sulphide or selenide, our second DFT code agreed in r²SCAN+rVV10 to about 0.01 eV (1 to 2%). So did a 2×2×2 mesh, but for In₂O₃ and silicon's Si–Si, where it was 0.05 to 0.08 eV higher (3 to 13%). The search can miss the molecule's lowest pose near a bond, which leaves a barrier too low. The rest is by the learned potential. In a cell twice as wide, tops moved by 0.05 eV on average (3%) and products by 0.08 eV (13%), mostly down. The choice of random bonds leaves a typical value unsure by about 0.2 eV (11% of a top, and 27% of an energy of reaction), and a lowest value depends on these cells' few most strained bonds. In eight cases of silicon's compounds with no metal, a search with twice the effort moved no lowest or median top or energy of reaction by over 0.07 eV (7% of their mean size).", "definitions": "The molecule H–Y splits across one of the film's bonds M–X, to give M–Y and X–H. Here M is Si, X is N, and Y is the molecule's O. Energies over the free gas include the strain of making room in a cell of fixed volume, which a surface would spare, and which can outweigh the bonds' own energies in a dense film or for a large molecule. The molecule reacts alone, inside the film. A second molecule, a surface, a charge or a radical can lower the barrier greatly. Other reactions, as where H goes to an atom that isn't bonded to M, weren't searched, and may be easier or end lower. These products too may lie lower once they have moved further apart. The top is the path's highest saddle, and the barrier counts from the lowest minimum found before it, which is usually the intact molecule near the bond or bound to M. Its way through the film to that minimum isn't included, and may be the slower step. The potential also proposed other forms of the molecule and of the products near the path's two ends, and the ways between those and the path weren't followed. The energy of reaction is that of the products' lowest form found. Where the film relaxed lower once the gas was taken away, energies count from that. Rates are for one bond, by harmonic transition-state theory, with no tunnelling or back reaction. Only the molecule, M, X and X's own H vibrate, none more softly than 60 cm⁻¹. A prefactor goes with the barrier as given, and so holds the zero-point term. The rate at 1 bar is the rate once there times the chance that a molecule is there, in equilibrium with an ideal gas, and free energies have each gas at 1 bar. The film needn't last at these temperatures.", "search": "The cells have 174 such bonds. The potential searched 24 at random, and 24 more whose tops or products were their cell's lowest in a quicker look at the rest. At the random ones it found a saddle at 21, no path at 1, other bonds reacting too or instead at 1 and products that didn't last at 1. Those counts aren't DFT's.", "summary_eV": {"the lowest top over the free gas": {"r²SCAN+rVV10": 0.34, "r²SCAN": 0.68, "rev-vdW-DF2": 0.39, "PBE0-D3(BJ)": 0.38, "note": "M and X stay bonded."}, "the barrier at the bond with the lowest top": {"r²SCAN+rVV10": 0.92, "r²SCAN": 0.94, "rev-vdW-DF2": 0.94, "PBE0-D3(BJ)": 0.94, "note": "M and X stay bonded."}, "the lowest energy of reaction": {"r²SCAN+rVV10": -1.91, "r²SCAN": -1.58, "rev-vdW-DF2": -1.6, "PBE0-D3(BJ)": -1.81}, "a typical top over the free gas": {"r²SCAN+rVV10": 1.84, "r²SCAN": 2.21, "rev-vdW-DF2": 1.79, "PBE0-D3(BJ)": 1.9, "note": "It's over 3 bonds. M and X stay bonded at 1 of them."}, "a typical barrier": {"r²SCAN+rVV10": 2.4, "r²SCAN": 2.44, "rev-vdW-DF2": 2.3, "PBE0-D3(BJ)": 2.44, "note": "It's over 3 bonds. M and X stay bonded at 1 of them."}, "a typical energy of reaction": {"r²SCAN+rVV10": 0.9, "r²SCAN": 1.26, "rev-vdW-DF2": 1.0, "PBE0-D3(BJ)": 0.95, "note": "It's over 3 bonds. M and X stay bonded at 1 of them."}}, "methods_agree_on": {"the sign of the lowest energy of reaction": true, "the sign of a typical energy of reaction": true, "the order of the bonds' tops": false, "the order of their energies of reaction": true}, "bonds": [{"cell": 1, "atoms_M_and_X": [16, 51], "chosen_for": "a low top", "outcome": "The path has one saddle. The barrier counts from another minimum of the molecule's, which lies 0.02 eV under the path's start. M and X stay bonded in the products.", "over_the_free_gas_and_the_bare_film_eV": {"before the top": {"r²SCAN+rVV10": -0.58, "r²SCAN": -0.26, "rev-vdW-DF2": -0.55, "PBE0-D3(BJ)": -0.56}, "top": {"r²SCAN+rVV10": 0.34, "r²SCAN": 0.68, "rev-vdW-DF2": 0.39, "PBE0-D3(BJ)": 0.38}, "products": {"r²SCAN+rVV10": -0.8, "r²SCAN": -0.45, "rev-vdW-DF2": -0.67, "PBE0-D3(BJ)": -0.78}}, "barrier_eV": {"r²SCAN+rVV10": 0.92, "r²SCAN": 0.94, "rev-vdW-DF2": 0.94, "PBE0-D3(BJ)": 0.94}, "r²SCAN+rVV10": {"zero-point_energies_to_add_eV": {"before the top": 0.05, "top": -0.03, "products": 0.1}, "top's_imaginary_wavenumber_with_the_rest_of_the_film_held_per_cm": 904, "bare_film": {"M's_neighbours_Å": "N 1.77, N 1.80, C 1.89, C 1.92", "X's_neighbours_Å": "H 1.02, Si 1.77, Si 1.78", "angles_at_X_from_M_degrees": [116, 118], "distances_Å": {"M–X": 1.77}, "Bader_charges": {"M": 2.87, "X": -1.93}, "gap_at_Γ_eV": {"r²SCAN+rVV10": 3.94, "PBE0-D3(BJ)": 5.49}}, "before the top": {"distances_Å": {"M–X": 1.78, "M–Y": 4.04, "Y–H": 0.98, "X–H": 2.07}, "Bader_charges": {"M": 2.87, "X": -1.91, "Y": -1.19, "H": 0.62}, "Y's_neighbours_Å": "H 0.98, C 1.42", "gap_at_Γ_eV": {"r²SCAN+rVV10": 4.04, "PBE0-D3(BJ)": 5.62}}, "top": {"distances_Å": {"M–X": 1.92, "M–Y": 2.0, "Y–H": 1.17, "X–H": 1.31}, "Bader_charges": {"M": 2.89, "X": -1.83, "Y": -1.29, "H": 0.58}, "gap_at_Γ_eV": {"r²SCAN+rVV10": 3.98, "PBE0-D3(BJ)": 5.55}}, "products": {"distances_Å": {"M–X": 2.18, "M–Y": 1.7, "Y–H": 2.57, "X–H": 1.02}, "Bader_charges": {"M": 2.94, "X": -1.62, "Y": -1.38, "H": 0.41}, "Y's_neighbours_Å": "C 1.41, Si 1.70", "gap_at_Γ_eV": {"r²SCAN+rVV10": 3.96, "PBE0-D3(BJ)": 5.51}}, "atoms_about_M_at_the_top_Å": "Si(M) 0.00 0.00 0.00; N 0.97 0.81 1.28; N(X) -0.90 -1.14 1.24; C 0.78 0.32 -1.73; C -1.73 0.81 -0.50; O(Y) 1.07 -1.67 0.23; H(H) 0.24 -1.75 1.06; H 0.00 0.96 -2.17; H -2.30 -0.10 -0.72; H -1.50 -1.80 0.73; Si 0.08 1.94 2.26; Si 2.02 1.66 -1.41; Si 2.66 0.35 1.49; C 1.40 -2.84 -0.51; Si -1.83 -0.52 2.62; H 0.99 -2.80 -1.52; H 2.86 -1.10 1.66; H -3.22 -1.86 0.59; H 0.99 -3.72 0.00; H 2.49 -2.94 -0.55; C -2.48 -2.08 3.52", "rates": {"25 °C": {"log10_prefactor_per_s": 12.8, "log10_rate_once_there_per_s": -2.7, "log10_rate_at_1_bar_per_s": -2.7, "its_range_over_the_methods": [-7.4, -2.7], "free_energy_of_reaction_eV": -0.16}, "400 °C": {"log10_prefactor_per_s": 11.9, "log10_rate_once_there_per_s": 5.0, "log10_rate_at_1_bar_per_s": 1.4, "its_range_over_the_methods": [-1.2, 1.4], "free_energy_of_reaction_eV": 0.52}, "900 °C": {"log10_prefactor_per_s": 11.6, "log10_rate_once_there_per_s": 7.7, "log10_rate_at_1_bar_per_s": 2.7, "its_range_over_the_methods": [1.2, 2.7], "free_energy_of_reaction_eV": 1.39}}}}, {"cell": 1, "atoms_M_and_X": [29, 41], "chosen_for": "a low top", "outcome": "The path has 2 saddles. The barrier counts from another minimum of the molecule's, which lies 0.09 eV under the path's start.", "over_the_free_gas_and_the_bare_film_eV": {"before the top": {"r²SCAN+rVV10": -0.59, "r²SCAN": -0.28, "rev-vdW-DF2": -0.59, "PBE0-D3(BJ)": -0.57}, "top": {"r²SCAN+rVV10": 0.36, "r²SCAN": 0.71, "rev-vdW-DF2": 0.34, "PBE0-D3(BJ)": 0.43}, "products": {"r²SCAN+rVV10": -0.33, "r²SCAN": -0.01, "rev-vdW-DF2": -0.16, "PBE0-D3(BJ)": -0.38}}, "barrier_eV": {"r²SCAN+rVV10": 0.95, "r²SCAN": 0.99, "rev-vdW-DF2": 0.92, "PBE0-D3(BJ)": 1.0}, "r²SCAN+rVV10": {"zero-point_energies_to_add_eV": {"before the top": 0.02, "top": -0.08, "products": 0.06}, "top's_imaginary_wavenumber_with_the_rest_of_the_film_held_per_cm": 1013, "each_step's_start,_saddle_and_end_over_the_path's_start,_at_the_search's_settings,_eV": [[0.0, 0.81, 0.36], [0.36, 0.46, 0.15]], "bare_film": {"M's_neighbours_Å": "H 1.47, N 1.73, N 1.75, N 1.77", "X's_neighbours_Å": "Si 1.74, Si 1.75, Si 1.77", "angles_at_X_from_M_degrees": [113, 122], "distances_Å": {"M–X": 1.75}, "Bader_charges": {"M": 2.98, "X": -2.31}, "gap_at_Γ_eV": {"r²SCAN+rVV10": 3.94, "PBE0-D3(BJ)": 5.49}}, "before the top": {"distances_Å": {"M–X": 1.75, "M–Y": 5.36, "Y–H": 0.97, "X–H": 5.9}, "Bader_charges": {"M": 2.98, "X": -2.31, "Y": -1.17, "H": 0.6}, "Y's_neighbours_Å": "H 0.97, C 1.43", "gap_at_Γ_eV": {"r²SCAN+rVV10": 3.99, "PBE0-D3(BJ)": 5.57}}, "top": {"distances_Å": {"M–X": 1.89, "M–Y": 2.01, "Y–H": 1.26, "X–H": 1.25}, "Bader_charges": {"M": 2.99, "X": -2.17, "Y": -1.27, "H": 0.56}, "gap_at_Γ_eV": {"r²SCAN+rVV10": 3.98, "PBE0-D3(BJ)": 5.55}}, "products": {"distances_Å": {"M–X": 3.3, "M–Y": 1.64, "Y–H": 1.93, "X–H": 1.02}, "Bader_charges": {"M": 3.03, "X": -2.0, "Y": -1.4, "H": 0.44}, "Y's_neighbours_Å": "C 1.43, Si 1.64", "gap_at_Γ_eV": {"r²SCAN+rVV10": 3.99, "PBE0-D3(BJ)": 5.57}}, "atoms_about_M_at_the_top_Å": "Si(M) 0.00 0.00 0.00; H -0.55 1.35 0.28; N 1.30 -0.18 -1.20; N 0.95 -0.17 1.51; N(X) -1.05 -1.56 0.23; O(Y) -1.32 -0.05 -1.51; H(H) -1.52 -1.09 -0.82; H 1.41 0.71 1.73; H 0.75 2.69 -0.70; Si 2.20 -1.64 -1.19; H -1.96 1.90 -1.28; C -2.27 0.96 -1.77; Si -0.10 -3.05 0.24; Si -2.57 -1.50 1.22; H 0.16 2.29 -2.31; C -2.78 0.24 1.83; N 1.13 -3.04 -0.96; N 0.80 -2.89 1.70; H -3.27 0.69 -1.40; H -2.34 1.14 -2.85; H -0.45 -1.83 -3.51; N -3.77 -1.80 0.03; H -2.88 -1.69 -2.80; H -4.33 -0.97 -0.17; N -1.20 -4.40 0.10", "rates": {"25 °C": {"log10_prefactor_per_s": 12.9, "log10_rate_once_there_per_s": -3.2, "log10_rate_at_1_bar_per_s": -3.2, "its_range_over_the_methods": [-6.9, -2.7], "free_energy_of_reaction_eV": 0.25}, "400 °C": {"log10_prefactor_per_s": 11.8, "log10_rate_once_there_per_s": 4.7, "log10_rate_at_1_bar_per_s": 1.9, "its_range_over_the_methods": [-0.7, 2.1], "free_energy_of_reaction_eV": 0.89}, "900 °C": {"log10_prefactor_per_s": 11.4, "log10_rate_once_there_per_s": 7.3, "log10_rate_at_1_bar_per_s": 3.2, "its_range_over_the_methods": [1.7, 3.3], "free_energy_of_reaction_eV": 1.7}}}}, {"cell": 1, "atoms_M_and_X": [31, 37], "chosen_for": "being typical", "outcome": "The path has one saddle.", "over_the_free_gas_and_the_bare_film_eV": {"before the top": {"r²SCAN+rVV10": -0.41, "r²SCAN": -0.07, "rev-vdW-DF2": -0.32, "PBE0-D3(BJ)": -0.4}, "top": {"r²SCAN+rVV10": 1.63, "r²SCAN": 1.98, "rev-vdW-DF2": 1.53, "PBE0-D3(BJ)": 1.72}, "products": {"r²SCAN+rVV10": 0.44, "r²SCAN": 0.77, "rev-vdW-DF2": 0.5, "PBE0-D3(BJ)": 0.54}}, "barrier_eV": {"r²SCAN+rVV10": 2.04, "r²SCAN": 2.05, "rev-vdW-DF2": 1.85, "PBE0-D3(BJ)": 2.12}, "r²SCAN+rVV10": {"zero-point_energies_to_add_eV": {"before the top": 0.05, "top": -0.08, "products": 0.06}, "top's_imaginary_wavenumber_with_the_rest_of_the_film_held_per_cm": 555, "bare_film": {"M's_neighbours_Å": "N 1.77, C 1.85, C 1.86, C 1.88", "X's_neighbours_Å": "Si 1.72, Si 1.73, Si 1.77", "angles_at_X_from_M_degrees": [113, 119], "distances_Å": {"M–X": 1.77}, "Bader_charges": {"M": 2.87, "X": -2.33}, "gap_at_Γ_eV": {"r²SCAN+rVV10": 3.94, "PBE0-D3(BJ)": 5.49}}, "before the top": {"distances_Å": {"M–X": 1.78, "M–Y": 3.71, "Y–H": 0.98, "X–H": 2.01}, "Bader_charges": {"M": 2.86, "X": -2.31, "Y": -1.21, "H": 0.62}, "Y's_neighbours_Å": "H 0.98, C 1.42", "gap_at_Γ_eV": {"r²SCAN+rVV10": 3.97, "PBE0-D3(BJ)": 5.54}}, "top": {"distances_Å": {"M–X": 2.14, "M–Y": 2.02, "Y–H": 1.19, "X–H": 1.25}, "Bader_charges": {"M": 2.78, "X": -2.16, "Y": -1.29, "H": 0.57}, "gap_at_Γ_eV": {"r²SCAN+rVV10": 3.88, "PBE0-D3(BJ)": 5.47}}, "products": {"distances_Å": {"M–X": 3.38, "M–Y": 1.67, "Y–H": 1.62, "X–H": 1.03}, "Bader_charges": {"M": 2.87, "X": -2.09, "Y": -1.4, "H": 0.54}, "Y's_neighbours_Å": "C 1.42, Si 1.67", "gap_at_Γ_eV": {"r²SCAN+rVV10": 3.89, "PBE0-D3(BJ)": 5.49}}, "atoms_about_M_at_the_top_Å": "Si(M) 0.00 0.00 0.00; C -0.56 -1.57 0.86; C 1.88 0.31 0.07; C -0.52 1.23 1.39; O(Y) 0.43 -0.42 -1.93; N(X) -1.71 0.07 -1.29; H(H) -0.72 -0.14 -2.04; H 0.30 -1.80 1.51; H 2.10 1.31 -0.33; H 0.07 2.16 1.27; H 2.43 -0.42 -0.52; H 2.27 0.29 1.09; H -0.48 2.92 -0.40; C 1.40 0.14 -2.79; H 1.81 1.07 -2.39; Si -2.29 1.69 -1.47; C -0.87 2.86 -1.41; Si -2.67 -1.36 -1.44; H -0.05 2.60 -2.10; N -1.64 -2.77 -1.56; H 2.23 -0.56 -2.94; H -3.47 -1.45 -0.19; H 0.94 0.37 -3.76; C -3.31 2.07 0.06; H 1.23 -2.64 -3.10; N -3.03 2.06 -3.04; C -3.85 -1.30 -2.87", "rates": {"25 °C": {"log10_prefactor_per_s": 14.6, "log10_rate_once_there_per_s": -19.9, "log10_rate_at_1_bar_per_s": -22.4, "its_range_over_the_methods": [-28.3, -20.7], "free_energy_of_reaction_eV": 1.03}, "400 °C": {"log10_prefactor_per_s": 13.5, "log10_rate_once_there_per_s": -1.8, "log10_rate_at_1_bar_per_s": -7.6, "its_range_over_the_methods": [-10.2, -6.8], "free_energy_of_reaction_eV": 1.7}, "900 °C": {"log10_prefactor_per_s": 13.2, "log10_rate_once_there_per_s": 4.4, "log10_rate_at_1_bar_per_s": -2.2, "its_range_over_the_methods": [-3.7, -1.8], "free_energy_of_reaction_eV": 2.54}}}}, {"cell": 1, "atoms_M_and_X": [34, 37], "chosen_for": "being typical", "outcome": "The path has one saddle. The barrier counts from another minimum of the molecule's, which lies 0.06 eV under the path's start. M and X stay bonded in the products.", "over_the_free_gas_and_the_bare_film_eV": {"before the top": {"r²SCAN+rVV10": -0.59, "r²SCAN": -0.28, "rev-vdW-DF2": -0.58, "PBE0-D3(BJ)": -0.57}, "top": {"r²SCAN+rVV10": 1.62, "r²SCAN": 1.97, "rev-vdW-DF2": 1.55, "PBE0-D3(BJ)": 1.68}, "products": {"r²SCAN+rVV10": 1.24, "r²SCAN": 1.61, "rev-vdW-DF2": 1.27, "PBE0-D3(BJ)": 1.3}}, "barrier_eV": {"r²SCAN+rVV10": 2.21, "r²SCAN": 2.25, "rev-vdW-DF2": 2.13, "PBE0-D3(BJ)": 2.24}, "r²SCAN+rVV10": {"zero-point_energies_to_add_eV": {"before the top": 0.02, "top": -0.05, "products": 0.06}, "top's_imaginary_wavenumber_with_the_rest_of_the_film_held_per_cm": 172, "bare_film": {"M's_neighbours_Å": "N 1.72, N 1.77, C 1.84, C 1.89", "X's_neighbours_Å": "Si 1.72, Si 1.73, Si 1.77", "angles_at_X_from_M_degrees": [113, 121], "distances_Å": {"M–X": 1.72}, "Bader_charges": {"M": 2.95, "X": -2.33}, "gap_at_Γ_eV": {"r²SCAN+rVV10": 3.94, "PBE0-D3(BJ)": 5.49}}, "before the top": {"distances_Å": {"M–X": 1.72, "M–Y": 5.5, "Y–H": 0.97, "X–H": 5.65}, "Bader_charges": {"M": 2.95, "X": -2.33, "Y": -1.18, "H": 0.6}, "Y's_neighbours_Å": "H 0.97, C 1.43", "gap_at_Γ_eV": {"r²SCAN+rVV10": 3.99, "PBE0-D3(BJ)": 5.57}}, "top": {"distances_Å": {"M–X": 1.85, "M–Y": 2.12, "Y–H": 1.47, "X–H": 1.11}, "Bader_charges": {"M": 2.94, "X": -2.13, "Y": -1.28, "H": 0.52}, "gap_at_Γ_eV": {"r²SCAN+rVV10": 3.88, "PBE0-D3(BJ)": 5.48}}, "products": {"distances_Å": {"M–X": 1.92, "M–Y": 1.77, "Y–H": 2.25, "X–H": 1.03}, "Bader_charges": {"M": 2.98, "X": -1.98, "Y": -1.36, "H": 0.41}, "Y's_neighbours_Å": "C 1.39, Si 1.77", "gap_at_Γ_eV": {"r²SCAN+rVV10": 3.81, "PBE0-D3(BJ)": 5.38}}, "atoms_about_M_at_the_top_Å": "Si(M) 0.00 0.00 0.00; N -0.55 0.50 -1.62; N(X) 0.97 -1.54 0.35; C -0.83 0.58 1.59; C 1.52 1.21 0.03; H(H) 0.01 -1.98 0.69; O(Y) -1.30 -1.67 0.10; H -1.77 0.04 1.75; H 1.96 1.25 1.03; H 2.30 0.89 -0.67; Si -1.76 1.77 -1.41; H -2.99 0.37 0.11; Si 1.20 -2.70 -1.00; Si 2.28 -1.49 1.60; H 0.09 -2.63 -1.96; C -2.59 -2.03 0.46; H 2.91 -1.02 -1.49; H -3.03 -1.39 1.25; H -3.29 -2.01 -0.39; C 2.73 -2.04 -1.84; H -1.43 -1.76 3.21; H -2.60 -3.06 0.86; C 1.97 -3.14 2.38; N 1.19 -4.28 -0.28; H -0.90 -4.79 0.78", "rates": {"25 °C": {"log10_prefactor_per_s": 12.0, "log10_rate_once_there_per_s": -25.3, "log10_rate_at_1_bar_per_s": -25.3, "its_range_over_the_methods": [-28.9, -24.0], "free_energy_of_reaction_eV": 1.85}, "400 °C": {"log10_prefactor_per_s": 11.1, "log10_rate_once_there_per_s": -5.4, "log10_rate_at_1_bar_per_s": -8.0, "its_range_over_the_methods": [-10.6, -7.5], "free_energy_of_reaction_eV": 2.57}, "900 °C": {"log10_prefactor_per_s": 10.8, "log10_rate_once_there_per_s": 1.4, "log10_rate_at_1_bar_per_s": -2.7, "its_range_over_the_methods": [-4.2, -2.4], "free_energy_of_reaction_eV": 3.47}}}}, {"cell": 2, "atoms_M_and_X": [11, 45], "chosen_for": "low products", "outcome": "The path has one saddle. The barrier counts from another minimum of the molecule's, which lies 0.02 eV under the path's start.", "over_the_free_gas_and_the_bare_film_eV": {"before the top": {"r²SCAN+rVV10": -0.54, "r²SCAN": -0.21, "rev-vdW-DF2": -0.5, "PBE0-D3(BJ)": -0.5}, "top": {"r²SCAN+rVV10": 3.26, "r²SCAN": 3.66, "rev-vdW-DF2": 3.25, "PBE0-D3(BJ)": 3.3}, "products": {"r²SCAN+rVV10": -1.91, "r²SCAN": -1.58, "rev-vdW-DF2": -1.6, "PBE0-D3(BJ)": -1.81}}, "barrier_eV": {"r²SCAN+rVV10": 3.8, "r²SCAN": 3.87, "rev-vdW-DF2": 3.75, "PBE0-D3(BJ)": 3.8}, "r²SCAN+rVV10": {"zero-point_energies_to_add_eV": {"before the top": 0.03, "top": -0.05, "products": 0.08}, "top's_imaginary_wavenumber_with_the_rest_of_the_film_held_per_cm": 1521, "bare_film": {"M's_neighbours_Å": "N 1.71, N 1.73, N 1.73, N 1.79", "X's_neighbours_Å": "Si 1.73, Si 1.73, Si 1.79", "angles_at_X_from_M_degrees": [112, 127], "distances_Å": {"M–X": 1.79}, "Bader_charges": {"M": 3.08, "X": -2.32}, "gap_at_Γ_eV": {"r²SCAN+rVV10": 3.89, "PBE0-D3(BJ)": 5.46}}, "before the top": {"distances_Å": {"M–X": 1.78, "M–Y": 5.46, "Y–H": 0.97, "X–H": 4.86}, "Bader_charges": {"M": 3.08, "X": -2.32, "Y": -1.15, "H": 0.59}, "Y's_neighbours_Å": "H 0.97, C 1.42", "gap_at_Γ_eV": {"r²SCAN+rVV10": 3.9, "PBE0-D3(BJ)": 5.49}}, "top": {"distances_Å": {"M–X": 1.89, "M–Y": 1.94, "Y–H": 1.23, "X–H": 1.4}, "Bader_charges": {"M": 3.08, "X": -2.2, "Y": -1.29, "H": 0.57}, "gap_at_Γ_eV": {"r²SCAN+rVV10": 3.82, "PBE0-D3(BJ)": 5.45}}, "products": {"distances_Å": {"M–X": 3.26, "M–Y": 1.65, "Y–H": 3.94, "X–H": 1.01}, "Bader_charges": {"M": 3.15, "X": -2.05, "Y": -1.41, "H": 0.47}, "Y's_neighbours_Å": "C 1.42, Si 1.65", "gap_at_Γ_eV": {"r²SCAN+rVV10": 3.95, "PBE0-D3(BJ)": 5.52}}, "atoms_about_M_at_the_top_Å": "Si(M) 0.00 0.00 0.00; N 1.12 -0.81 1.07; N 1.25 0.61 -1.07; N -1.27 0.04 -1.28; N(X) -1.00 1.25 1.00; H(H) -1.71 0.05 0.83; O(Y) -1.30 -1.11 0.92; H 0.70 -1.61 1.55; H -0.98 -0.39 -2.15; H -0.78 -2.26 -0.76; C -1.16 -2.38 0.27; Si -1.70 1.64 -1.70; Si 1.77 0.17 2.32; Si 1.08 2.18 -1.75; Si -0.59 2.92 0.46; N -0.44 2.77 -1.23; H -0.42 -2.96 0.85; Si -1.11 1.41 2.75; H -3.36 -0.54 0.32; N 0.52 0.98 3.26; H -2.08 -2.94 0.22; N 0.89 3.30 1.28; H -2.73 -1.98 -1.50; N -4.03 0.19 0.51; H -3.28 -2.16 1.76; H -1.61 3.94 0.71; C -2.69 0.51 3.40; H -1.99 -3.26 2.25; H -3.40 2.93 1.03; C -2.77 -2.60 2.62; Si -4.12 0.93 2.12; C -1.35 3.27 3.18", "rates": {"25 °C": {"log10_prefactor_per_s": 12.0, "log10_rate_once_there_per_s": -52.2, "log10_rate_at_1_bar_per_s": -52.3, "its_range_over_the_methods": [-58.0, -51.6], "free_energy_of_reaction_eV": -1.31}, "400 °C": {"log10_prefactor_per_s": 10.9, "log10_rate_once_there_per_s": -17.6, "log10_rate_at_1_bar_per_s": -21.0, "its_range_over_the_methods": [-24.1, -21.0], "free_energy_of_reaction_eV": -0.65}, "900 °C": {"log10_prefactor_per_s": 10.5, "log10_rate_once_there_per_s": -5.8, "log10_rate_at_1_bar_per_s": -10.5, "its_range_over_the_methods": [-12.3, -10.5], "free_energy_of_reaction_eV": 0.19}}}}, {"cell": 2, "atoms_M_and_X": [35, 58], "chosen_for": "being typical", "outcome": "The path has 2 saddles. The barrier counts from another minimum of the molecule's, which lies 0.14 eV under the path's start.", "over_the_free_gas_and_the_bare_film_eV": {"before the top": {"r²SCAN+rVV10": -0.67, "r²SCAN": -0.32, "rev-vdW-DF2": -0.62, "PBE0-D3(BJ)": -0.64}, "top": {"r²SCAN+rVV10": 2.28, "r²SCAN": 2.69, "rev-vdW-DF2": 2.3, "PBE0-D3(BJ)": 2.31}, "products": {"r²SCAN+rVV10": 1.01, "r²SCAN": 1.39, "rev-vdW-DF2": 1.22, "PBE0-D3(BJ)": 1.01}}, "barrier_eV": {"r²SCAN+rVV10": 2.95, "r²SCAN": 3.01, "rev-vdW-DF2": 2.92, "PBE0-D3(BJ)": 2.95}, "r²SCAN+rVV10": {"zero-point_energies_to_add_eV": {"before the top": 0.05, "top": 0.11, "products": 0.19}, "top's_imaginary_wavenumber_with_the_rest_of_the_film_held_per_cm": 11, "each_step's_start,_saddle_and_end_over_the_path's_start,_at_the_search's_settings,_eV": [[0.0, 2.57, 2.52], [2.52, 2.81, 1.53]], "bare_film": {"M's_neighbours_Å": "N 1.74, N 1.75, N 1.76, N 1.77", "X's_neighbours_Å": "H 1.02, Si 1.71, Si 1.76", "angles_at_X_from_M_degrees": [112, 113], "distances_Å": {"M–X": 1.76}, "Bader_charges": {"M": 3.08, "X": -2.01}, "gap_at_Γ_eV": {"r²SCAN+rVV10": 3.89, "PBE0-D3(BJ)": 5.46}}, "before the top": {"distances_Å": {"M–X": 1.76, "M–Y": 7.47, "Y–H": 0.98, "X–H": 6.29}, "Bader_charges": {"M": 3.08, "X": -2.01, "Y": -1.21, "H": 0.62}, "Y's_neighbours_Å": "H 0.98, C 1.43", "gap_at_Γ_eV": {"r²SCAN+rVV10": 3.92, "PBE0-D3(BJ)": 5.49}}, "top": {"distances_Å": {"M–X": 2.55, "M–Y": 1.71, "Y–H": 2.42, "X–H": 1.01}, "Bader_charges": {"M": 3.06, "X": -1.62, "Y": -1.4, "H": 0.45}, "gap_at_Γ_eV": {"r²SCAN+rVV10": 3.95, "PBE0-D3(BJ)": 5.53}}, "products": {"distances_Å": {"M–X": 4.17, "M–Y": 1.72, "Y–H": 2.46, "X–H": 1.01}, "Bader_charges": {"M": 3.1, "X": -1.6, "Y": -1.44, "H": 0.41}, "Y's_neighbours_Å": "C 1.45, Si 1.72, Si 1.93", "other_bonds_changed": {"made": {"Si–O(Y)": 1}}, "gap_at_Γ_eV": {"r²SCAN+rVV10": 3.85, "PBE0-D3(BJ)": 5.43}}, "atoms_about_M_at_the_top_Å": "Si(M) 0.00 0.00 0.00; O(Y) 0.35 -1.18 -1.19; N 0.47 -1.04 1.35; N 1.07 1.22 -0.77; N -1.24 0.97 0.92; N(X) -2.14 -0.84 -1.10; H(H) -1.98 -1.83 -1.23; Si -0.90 -1.82 2.17; C -0.10 -2.29 -1.91; Si 1.81 -2.18 1.10; Si 2.59 0.69 -1.56; Si -2.11 0.35 -2.34; H -3.06 -0.76 -0.68; Si -2.84 1.54 0.41; H 2.89 -1.52 0.36; H -0.65 -3.01 -1.28; N -0.66 0.61 -3.26; N -2.76 1.62 -1.31; H -0.73 -2.01 -2.76; N -1.25 -3.17 1.19; H 2.16 -1.62 -2.50; C 2.21 -0.60 -2.87; H 0.76 -2.83 -2.33; H 1.43 -3.77 -0.83; H -3.39 -2.98 -0.31; N -3.38 0.26 -3.47; C -4.25 -2.40 0.05; H -4.72 -1.91 -0.81; H -4.78 -0.03 -2.08", "rates": {"25 °C": {"log10_prefactor_per_s": 10.3, "log10_rate_once_there_per_s": -39.6, "log10_rate_at_1_bar_per_s": -39.6, "its_range_over_the_methods": [-44.4, -39.1], "free_energy_of_reaction_eV": 1.77}, "400 °C": {"log10_prefactor_per_s": 10.6, "log10_rate_once_there_per_s": -11.5, "log10_rate_at_1_bar_per_s": -15.0, "its_range_over_the_methods": [-18.1, -15.0], "free_energy_of_reaction_eV": 2.55}, "900 °C": {"log10_prefactor_per_s": 10.7, "log10_rate_once_there_per_s": -2.0, "log10_rate_at_1_bar_per_s": -7.3, "its_range_over_the_methods": [-9.0, -7.3], "free_energy_of_reaction_eV": 3.55}}}}], "run_times": ["r²SCAN+rVV10 relaxation of the film alone, in VASP, 3 runs (140 atoms): 214 to 271 s each on 16 vCPUs (AMD EPYC, Intel Xeon).", "a search for the reaction's paths with the learned potential PET-MAD and D3(BJ), 3 runs (146 atoms): 5,462 to 7,782 s each on 8 vCPUs (AMD EPYC).", "r²SCAN+rVV10 search for the saddle and its two sides, in VASP, with the learned potential PET-MAD choosing the steps, 6 runs (146 atoms): 1,442 to 4,998 s each on 16 vCPUs (AMD EPYC, Intel Xeon).", "r²SCAN+rVV10 relaxation of the products, in VASP, with the learned potential PET-MAD choosing the steps, 6 runs (146 atoms): 145 to 334 s each on 16 vCPUs (AMD EPYC, Intel Xeon).", "single points in r²SCAN+rVV10, then rev-vdW-DF2, then r²SCAN, then PBE0-D3(BJ), in VASP, 21 runs (6 to 146 atoms): 226 to 2,078 s each on 16 vCPUs (AMD EPYC, Intel Xeon).", "r²SCAN+rVV10 vibrations of the reacting atoms, by finite differences, in VASP, 24 runs (140 to 146 atoms): 596 to 3,008 s each on 16 vCPUs (AMD EPYC, Intel Xeon).", "r²SCAN+rVV10 single points with no spin, opposed spins and as a triplet, in VASP, 12 runs (146 atoms): 409 to 825 s each on 16 vCPUs (AMD EPYC, Intel Xeon).", "r²SCAN+rVV10 relaxation of the film once the gas is taken out, in VASP, with the learned potential PET-MAD choosing the steps, 6 runs (140 atoms): 209 to 320 s each on 16 vCPUs (AMD EPYC, Intel Xeon).", "r²SCAN+rVV10 relaxation and vibrations of the free gas, in VASP (6 atoms): 964 s on 16 vCPUs (AMD EPYC)."]}